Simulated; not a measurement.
{"formula": "Hf6Co5", "space_group": "Immm", "property": "electric field gradients and quadrupole couplings", "method": {"name": "r²SCAN", "program": "dft", "known_error": "In our tests on 74 crystals, none a known magnet or with a U, 83 quadrupole couplings lay typically 10% from the measured ones, but small ones can be far off, and in four salts with nearly degenerate d orbitals Fe's Mössbauer splittings were mostly 1.6 to 3 times too large."}, "notes": ["The gradients are for atoms at rest. Vzz is the tensor's principal value of largest size. A coupling is the size of eQVzz/h, for the isotope's tabulated quadrupole moment Q (Stone, IAEA, INDC(NDS)-0833, 2021). A site's number counts its element's sites in the structure's order.", "Spin–orbit coupling is left out, which can move the gradients at and beside Hf. In our tests it moved some heavy elements' by next to nothing, and Bi's in Bi₂Se₃ by over half.", "The gradients are those of the magnetic state, whose order, uneven filling of the orbitals or slight distortion can give a site a gradient or an asymmetry that the structure's symmetry forbids. Where it makes a site's atoms differ, the largest is given. An NQR line leaves out the hyperfine field of that order, which would split it.", "The remaining notes are on the crystal's structure and ground state.", "r²SCAN puts the magnetic metals Cr, Fe and Co too low in energy beside many of their compounds, so one that has been made can seem unstable, most of all where that element is among its competing phases.", "r²SCAN can give a metal moments that are too large, or that the real one lacks, and can choose the wrong order."], "caution": "Some of these results are doubtful; see the notes after them.", "values": {"sites": {"Hf1": {"Vzz_1e21_V_per_m2": -16.0, "asymmetry": 0.87, "isotope": "177Hf", "quadrupole_coupling_size_MHz": 1306, "highest_NQR_line_MHz": 257}, "Hf2": {"Vzz_1e21_V_per_m2": 15.2, "asymmetry": 0.09, "isotope": "177Hf", "quadrupole_coupling_size_MHz": 1238, "highest_NQR_line_MHz": 265}, "Co1": {"Vzz_1e21_V_per_m2": -4.24, "asymmetry": 0.29, "Vzz_axis": "along b", "isotope": "59Co", "quadrupole_coupling_size_MHz": 43.0, "highest_NQR_line_MHz": 9.14}, "Co2": {"Vzz_1e21_V_per_m2": 0.67, "asymmetry": 0.3, "Vzz_axis": "along b", "isotope": "59Co", "quadrupole_coupling_size_MHz": 6.8, "highest_NQR_line_MHz": 1.44}, "Co3": {"Vzz_1e21_V_per_m2": 2.63, "asymmetry": 0.29, "Vzz_axis": "along b", "isotope": "59Co", "quadrupole_coupling_size_MHz": 26.7, "highest_NQR_line_MHz": 5.68}}}, "structure": {"cell": {"a": 4.431, "b": 6.283, "c": 13.275}, "sites": [["Hf", "4g", 0, 0.2562, 0], ["Hf", "8l", 0, 0.2459, 0.3366], ["Co", "2b", 0, 0.5, 0.5], ["Co", "4i", 0, 0, 0.1671], ["Co", "4j", 0.5, 0, 0.3276]], "relaxed_in": "r²SCAN", "starting_structure": "a calculated one from the Alexandria database"}, "ground_state": {"method": "r²SCAN", "program": "dft", "energy_above_hull_meV_per_atom": 98, "magnetic_order": "ferromagnetic"}, "notes_on_the_results": {"notes": ["By Löwdin's projections, Co1's d orbitals hold 7.79 electrons, and dxy + dx²−y² − (dxz + dyz)/2 − dz² is −0.05, with z along the axis of Vzz; Co2's d orbitals hold 7.78 electrons, and dxy + dx²−y² − (dxz + dyz)/2 − dz² is +0.01, with z along the axis of Vzz; Co3's d orbitals hold 7.81 electrons, and dxy + dx²−y² − (dxz + dyz)/2 − dz² is +0.05, with z along the axis of Vzz. These counts move charge from anions to cations, so they compare only between sites with like neighbours, and to about 0.03 electron. A positive imbalance makes Vzz more positive, but uneven p orbitals, which aren't counted, often outweigh it.", "At Hf1 and Hf2, a coarser mesh of k-points may change the gradient by up to a quarter, or by 0.04 × 10²¹ V/m² where it is small.", "Where the asymmetry is near 1, Vzz's sign and axis say little."]}, "run_times": {"this_property": ["r²SCAN single point with electric field gradients, 2 runs (11 atoms, spin-polarised): 2.2 min (480 k-points) and 3.4 min (1,080 k-points) on 16 vCPUs (Intel Xeon).", "r²SCAN single point (11 atoms, 480 k-points, spin-polarised): 2.4 min on 16 vCPUs (Intel Xeon).", "Together these used 2.1 vCPU-hours."]}}